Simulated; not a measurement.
{"formula": "LuY3O6", "space_group": "C2", "property": "point defect", "of": {"defect": "Ni on Lu's site", "site": ["Lu", "2a", 0, 0, 0]}, "method": {"name": "HSE06 supercell at one k-point, with the atoms held where r²SCAN left them after a search in PBEsol, and corrected for its size", "program": "VASP 6.6.1, with our DFT code for the band gap and the permittivities, and pydefect 0.10.1 for the correction", "known_error": "Twelve levels of V to Ni in five semiconductors, none an oxide or halide, lay 0.2 eV too near the valence band on average and up to 0.75."}, "notes": ["The remaining notes are on the crystal's structure and ground state.", "The gap in r²SCAN is typically 20 to 30% too narrow, by our tests."], "caution": "Some of these results are doubtful; see the notes after them.", "structure": {"cell": {"a": 14.913, "b": 10.548, "c": 10.543, "beta": 134.99}, "sites": [["Lu", "2a", 0, 0, 0], ["Lu", "2a", 0, 0.498, 0], ["Lu", "4c", 0.249, 0.2819, 0.2166], ["Y", "2b", 0, 0.0636, 0.5], ["Y", "2b", 0, 0.5656, 0.5], ["Y", "4c", 0.0009, 0.2808, 0.2478], ["Y", "4c", 0.0005, 0.7827, 0.7504], ["Y", "4c", 0.2174, 0.5319, 0.4671], ["Y", "4c", 0.2187, 0.0319, 0.969], ["Y", "4c", 0.249, 0.7819, 0.2809], ["O", "4c", 0.0959, 0.6501, 0.2038], ["O", "4c", 0.0981, 0.4119, 0.4879], ["O", "4c", 0.0995, 0.1517, 0.995], ["O", "4c", 0.1017, 0.9104, 0.7087], ["O", "4c", 0.128, 0.9249, 0.2778], ["O", "4c", 0.1285, 0.423, 0.9793], ["O", "4c", 0.1301, 0.1409, 0.4787], ["O", "4c", 0.1305, 0.6427, 0.7814], ["O", "4c", 0.1395, 0.8818, 0.0202], ["O", "4c", 0.1409, 0.1842, 0.7626], ["O", "4c", 0.1417, 0.3798, 0.2587], ["O", "4c", 0.1432, 0.6863, 0.5239]], "relaxed_in": "r²SCAN", "starting_structure": "a guess, made by putting other elements into another crystal's structure, and relaxing or resizing it with learned potentials"}, "values": {"host_band_gap_eV": 5.59, "stable_charges": [3, 0, -1, -2, -3], "further_charges_may_be_stable": true, "transition_levels": [{"charges": "+3/0", "above_valence_band_eV": 0.66, "below_conduction_band_eV": 4.93}, {"charges": "0/-1", "above_valence_band_eV": 1.29, "below_conduction_band_eV": 4.3}, {"charges": "-1/-2", "above_valence_band_eV": 4.39, "below_conduction_band_eV": 1.2}, {"charges": "-2/-3", "above_valence_band_eV": 5.36, "below_conduction_band_eV": 0.23}]}, "ground_state": {"method": "r²SCAN", "program": "our DFT code", "energy_above_hull_meV_per_atom": 2, "magnetic_order": "none"}, "notes_on_the_results": {"notes": ["Charges from +3 to −3 were calculated, in a supercell of 80 atoms whose images lie 10.5 Å apart. There, at one mean-value k-point, away from Γ, VASP relaxed 41 defect structures with PBEsol, and then, with r²SCAN, the best at each charge that the defect held. A relaxation stops, often at its first step in the second functional, once it is predicted to gain under 4 meV more in the first or 8 meV in the second, and that gain is counted. One that runs out of steps may have up to 50 meV left. The size correction (after Kumagai and Oba) uses a static permittivity of 12.7 to 12.9 by axis. Of three sites it is on the one that is lowest at a charge of −1, by 0.04 and 0.04 eV in PBEsol. Its other charges were started only there, and on another site its levels may differ.", "VASP then ran HSE06 on seven of the defect's structures and on the perfect cell, with the atoms held. Those are the states that were stable in r²SCAN or might become so, with any other spin that lay lowest in PBEsol but that neither of the two could hold, and the hybrid hasn't tested any other charge. The valence-band top is the perfect cell's highest level, moved by r²SCAN's step from its k-point to the true top, and the gap of 5.6 eV is HSE06's by our DFT code.", "As the Fermi level rises through the gap, the defect's charge goes from +3 to 0, then −1, then −2, then −3. (+3/0) lies 0.66 eV above the valence-band top and 4.93 eV below the conduction-band bottom. It takes more than one electron at once (negative U), and there the charge +2 lies 0.84 eV higher and +1 lies 0.17 eV higher. (0/−1) lies 1.29 eV above the valence-band top and 4.30 eV below the conduction-band bottom. (−1/−2) lies 4.39 eV above the valence-band top and 1.20 eV below the conduction-band bottom. (−2/−3) lies 5.36 eV above the valence-band top and 0.23 eV below the conduction-band bottom.", "Counting from the valence-band top, the study from r²SCAN's energies, in the same gap, has (+3/+1) at 0.61 eV; (+1/0) at 1.22 eV; (0/−1) at 1.85 eV; (−1/−2) at 4.23 eV; (−2/−3) at 5.04 eV.", "At a charge of −1, with two unpaired electrons and 89% of the atoms' spin on one Ni, it has 5 O at 2.07 to 2.32 Å, where Lu had 6 O at 2.21 to 2.30 Å (of which 1 O is now 2.71 Å away). At a charge of −2, with one unpaired electron and 92% of the atoms' spin on one Ni, it has 3 O at 1.94 to 2.01 Å, where Lu had 6 O at 2.21 to 2.30 Å (of which 3 O are now 3.01 to 3.58 Å away), and lies 1.0 Å off the site. At a charge of 0, with three unpaired electrons and 70% of the atoms' spin on one Ni, it has 6 O at 2.03 to 2.36 Å, where Lu had 6 O at 2.21 to 2.30 Å. At a charge of −3, it has 2 O at 1.78 Å, where Lu had 6 O at 2.21 to 2.30 Å (of which 4 O are now 3.52 to 3.78 Å away), and lies 1.6 Å off the site. At a charge of +3, it has 6 O at 1.91 to 2.00 Å, where Lu had 6 O at 2.21 to 2.30 Å, and lies 0.3 Å off the site, and 2 O atoms have moved 0.8 Å towards the defect's site, and two O have formed a bond of 1.42 Å.", "At a charge of +3, HSE06 leaves a force of 1.1 eV/Å, net of any in the perfect cell, on an atom, so that state might gain up to some tenths of an eV by relaxing.", "Where Ni has a partly filled d or f shell, its levels are less sure, since its structures and spins come from semilocal functionals, and a hybrid too can misplace such a shell. That near the conduction-band bottom, and at so high a charge, (−2/−3) may not lie in the gap at all, given the error of the correction for the cell's size.", "No charge more positive than +3 was calculated, though it may reach one, so a level may be missing. Only the nearest neighbours are listed, so longer bonds may be left out.", "In r²SCAN another spin lay about as low at a charge of 0. The hybrid may not have been run with that spin, so such a charge may be more stable than it seems here.", "In the study in r²SCAN, the last electron at a charge of −3 is bound hardly more deeply, if at all, than one that traps itself in the perfect crystal, which gains perhaps 0.42 eV with its self-interaction avoided. So it may belong or pass to the host, and that charge may not be stable. HSE06 often makes so wide a gap too narrow, by a few tenths of an eV or, in the widest, by over 2 eV, so levels may lie further from one edge or both than is given, and one just inside the true gap may be missed."]}, "run_times": {"this_property": ["Our DFT code, r²SCAN single point (40 atoms, 24 k-points): 16 s on 16 vCPUs (AMD EPYC).", "Our DFT code, HSE06 single point with band energies (40 atoms, 2×2×2 k-mesh, bands at 2 k-points): 5.1 min on 16 vCPUs (AMD EPYC).", "Our DFT code, r²SCAN single point with band energies (40 atoms, 32 k-points, bands at 4 k-points): 25 s on 16 vCPUs (AMD EPYC).", "Our DFT code, r²SCAN DFPT Γ-point phonons, permittivity and Born charges with their ground state (40 atoms, 24 k-points, further k-points of its own for the field's response): 5.0 min on 16 vCPUs (AMD EPYC).", "pydefect, finite-size charge corrections, 49 runs: 2 to 4 s each on 4 vCPUs, summing to 1.9 min.", "Its runs, timed or not, include those on the perfect crystal, and the semilocal search for the defect's structures."]}}